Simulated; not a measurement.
{"formula": "BiIn2Te3", "space_group": "Immm", "property": "optical response and colour of a metal", "method": {"name": "r²SCAN+rVV10", "program": "dft", "known_error": "In our tests on 21 metals, its reflectance near 633 nm missed the measured one by 4 percentage points in the median, but by 19 to 28 in copper, TiN and AuAl₂, and in an earlier test by 38 in VN."}, "notes": ["The spectrum is that of independent particles, without local fields or spin–orbit coupling. The free electrons' damping isn't calculated, but taken as 0.1 eV. The transitions between bands are smeared by 0.1 eV, and their lifetimes, which would smooth peaks and dips, are left out.", "A reflectance is a flat surface's at normal incidence, and the colour is that of its mirror reflection in daylight. They and ε are means over polarisations. The film is free-standing and has that mean ε, and the sunlight is AM1.5G. The sphere is far smaller than the wavelength, and a value for a range is a mean over photon energy. The dip is the lowest clear local minimum from 390 to 750 nm, and its place is only rough.", "The lowest plasmon is taken as the first energy at which ε₁ rises through zero with an ε₂ under 2, or under 5 if that zero is sharp. The strongest peak of energy loss can lie far higher. Over 8 eV ε₁ often grazes zero, so the plasmon can be many eV wide, and another zero could have counted. Its energy hasn't been tested against measurement."], "structure": {"cell": {"a": 4.424, "b": 6.311, "c": 13.515}, "sites": [["Bi", "2a", 0, 0, 0], ["In", "4i", 0, 0, 0.3348], ["Te", "2d", 0.5, 0, 0.5], ["Te", "4j", 0.5, 0, 0.1669]], "relaxed_in": "r²SCAN+rVV10", "starting_structure": "a calculated one from the Alexandria database"}, "values": {"unscreened_plasma_energy_of_free_electrons_eV": 4.32, "least_unscreened_plasma_energy_over_polarisations_eV": 3.99, "polarisation_of_plasmon_and_onset": "along b", "lowest_plasmon_eV": 14.48, "interband_onset_eV": null, "reflectance_percent": {"450 nm": 65, "550 nm": 60, "633 nm": 60, "650 nm": 60}, "permittivity_at_633_nm": {"ε1": -4.1, "ε2": 26}, "dip_in_reflectance": {"wavelength_nm": 520, "reflectance_percent": 59}, "interband_ε2": {"0.5 eV": 49, "0.75 eV": 40, "1 eV": 34, "1.25 eV": 38, "1.5 eV": 31, "2 eV": 26, "3 eV": 15, "5 eV": 4.2}, "plasmonic_quality_−ε1/ε2_at_633_nm": 0.16, "colour_CIELAB": {"L*": 82, "a*": 3, "b*": -4, "C*": 5}, "sunlight_absorbed_by_an_opaque_piece_percent": 36, "daylight_through_a_10_nm_film_percent": 18, "width_of_hyperbolic_range_eV": 0.0, "absorption_of_a_small_sphere_in_water_um2_per_um3": {"400 to 700 nm": 12, "700 to 1350 nm": 4.2}, "mean_interband_ε2_from_800_to_2500_nm": 38}, "ground_state": {"method": "r²SCAN+rVV10", "program": "dft", "energy_above_hull_meV_per_atom": 59, "magnetic_order": "none"}, "notes_on_the_results": {"notes": ["The free electrons' plasma energy is 4.32 eV (4.0 along a, 4.8 along b and 4.1 along c). The plasmon is given for light polarised along b, where the crystal conducts best. That polarisation's ε₁ first rises through zero at 1.86 eV, but with an ε₂ of 17 that is too damped to count as a plasmon. The lowest zero that is sharp, or has little loss, is the plasmon at 14.48 eV.", "Up to 8 eV, the mean ε₂ of the transitions between bands has a local peak of 4.9 at 6.8 eV. For light polarised along b, the ε₂ of the transitions between bands is already over 1 at 0.3 eV, the lowest energy that is looked at, so no onset is given. A clear window, in which it stays under 1 just above the plasmon, is looked for only where the plasmon lies under 5 eV.", "At 633 nm, by axis, ε is −3.9 + 30i along a, 0.45 + 20i along b and −8.8 + 29i along c. Depending on the polarisation, it reflects 62% along a, 53% along b and 65% along c, a contrast of 12 points.", "The absorption of a small sphere of it in water has no strong, clear peak between 0.5 and 5 eV, but rises to 125 μm² per μm³ by 5 eV. The sphere's plasmon needs ε₁ near −3.5 and a small ε₂.", "From 0.60 eV to 1.57 eV, ε₁ is negative for one polarisation and positive for another, and that is the widest of several such stretches. But to count as hyperbolic it has to be larger in size than ε₂ in both, and no such range is 0.05 eV wide. Within that stretch it comes nearest at 1.00 eV, where ε is 21 + 42i along a, −40 + 39i along b and 24 + 27i along c."]}, "run_times": {"this_property": ["r²SCAN+rVV10 single point with independent-particle optics (6 atoms, 320 k-points, 51 empty bands): 18 min on 4 vCPUs (AMD EPYC)."]}}